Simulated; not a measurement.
{"material": "amorphous SiO₂/largely crystalline HfO₂ with an oxide layer of 50% Tm and 50% Y", "family": "dipole layers between amorphous silica and largely crystalline hafnia", "design": {"dopant": "Y", "codopant": "Tm", "share": 50}, "added_cations_1e14_per_cm2": {"Tm": 3.63, "Y": 3.63}, "method": "Learned potentials made this structure. NEP89 quenched the two films, and PET-MAD relaxed them, and then, with every mass set to 25 u, melted the middle of the stack at 5000 K, held it at 3200 K for 4.5 ps, cooled it to 1400 K in 9 ps and then to 100 K, and relaxed it. r²SCAN in our DFT code at 500 eV (PAW, Γ point, dipole correction) then relaxed it for up to 12 steps, towards 0.12 eV/Å. Atoms tagged 0 stayed where the potentials put them, and those tagged 2 moved as one body. The undoped stacks' and crystalline oxides' values were calculated beforehand in our DFT code, with the same PAW files. A threshold shift is the vacuum step of a blank, which is the same stack with a layer of HfO₂, less this stack's. The learned potential is poor for open 4f shells, so it melted Lu in place of Tm, and only the DFT relaxation tells the two apart. There Tm is trivalent, with its 4f electrons held in the core, so their levels are left out of the gap.", "check_against_measurements": "This method missed its check: for six elements, differences between mean shifts were 0.32 V off, where 0.25 was allowed and predicting no change gives 0.44. That supports a large change's direction, and not its size. The other quantities are unchecked. No measured shift was compared for Tm. Measured with Y alone, in other stacks: −0.14 V for 0.1 nm of its oxide, and −0.22 V for 0.7 nm (Zheng et al., IEEE Transactions on Electron Devices, 2022).", "limits": "There is no silicon channel, gate metal or fixed charge, and the layer was put at the interface by hand. The potentials have no explicit long-range electrostatics. PET-MAD's energies favour large dipoles more than r²SCAN's do, so it probably exaggerates differences between layers. The slab's free faces can set its gap. The melt's height is fixed by an assumed volume for each oxide, which the added thickness mostly repeats.", "note": "This is one small glass. Its step scatters from glass to glass by 0.6 to 1.2 V, depending on the layer, so only the mean of many is a prediction. A state's shares are as our DFT code divides it among the atoms, and another division would give other shares.", "caution": "Some of these results are doubtful; see the notes after them.", "zero_of_the_shifts": "The blank only adds HfO₂ to HfO₂, which should shift nothing, yet its vacuum step lies 0.26 ± 0.05 V from that of the stack with no layer, for an unknown cause. So the zero of these shifts is unsure by about that much, and those from the blank were mostly more negative than the measured ones.", "threshold_shift_of_all_cells_V": {"mean": -0.305, "standard_error": 0.077, "cells": 127, "mean_from_the_stack_with_no_layer": -0.043}, "r2SCAN": {"vacuum_step_hafnia_less_silica_eV": -0.21, "slab_gap_eV": 4.144, "highest_filled_state_shares": {"O": 0.95, "Si": 0.0, "Hf": 0.04, "Y": 0.0, "Tm": 0.0}, "lowest_empty_state_shares": {"O": 0.68, "Si": 0.25, "Hf": 0.01, "Y": 0.03, "Tm": 0.02}, "threshold_shift_V": -1.212, "largest_force_left_eV_per_angstrom": 0.096, "dopants": {"Tm": {"effective_coordination_number": 5.42, "oxygen_bond_angstrom": 2.217, "share_of_its_oxygens_on_Si": 0.41, "share_of_its_oxygens_on_Hf": 0.68}, "Y": {"effective_coordination_number": 4.23, "oxygen_bond_angstrom": 2.222, "share_of_its_oxygens_on_Si": 0.62, "share_of_its_oxygens_on_Hf": 0.44}}, "Si_O_Si_bridges": 40, "oxygens_on_one_Si": 15, "O_O_bonds": 0}, "structure_from_the_learned_potentials": {"cell_angstrom": [10.5, 10.5, 29.0], "elements": "O O Si O O O O O O Si Si O Si Si Si O O O Si O O O Si O O O Si Si O O Si O O O Si O Si O O Si O O O O O Si O Si O Si Si O O Si Si Si O O O O O Si O O O O Si Si O O O O Hf Hf O Hf O O Hf O Hf O O Hf Hf O Hf O Hf O O O O O O Hf O O O O O Hf O Hf O O Hf Hf O O Hf O O O O O O O O O Hf O O O O Hf O O Hf Hf Hf O O Hf O Hf Hf O O O O O Hf O O O O Y O O O O O Tm Tm O Tm Y O O Y O Y Tm", "tags": "10000100011111010100010000011110100100011101110110011100100100010010101011121212111122212122221111112211112121212221212212112212111122222222112211111111111111111111", "positions_angstrom": [[5.209, 4.424, 10.077], [2.27, 1.735, 8.269], [4.449, 5.534, 6.071], [8.019, 7.15, 5.079], [8.524, 3.012, 6.303], [9.872, 6.008, 9.959], [5.318, 6.712, 5.33], [0.569, 9.319, 8.519], [6.514, 10.289, 7.569], [2.693, 0.723, 9.495], [0.956, 9.883, 11.672], [5.878, 8.815, 9.678], [1.595, 0.696, 16.401], [6.726, 1.596, 14.556], [6.81, 8.898, 8.386], [9.912, 8.358, 15.072], [5.598, 1.404, 5.706], [8.335, 9.018, 9.007], [6.651, 0.181, 5.971], [6.735, 7.722, 7.276], [9.37, 0.597, 7.722], [5.173, 1.871, 13.927], [8.494, 4.187, 7.416], [1.124, 5.967, 8.194], [9.398, 8.479, 6.77], [2.342, 7.92, 7.048], [1.857, 1.486, 6.681], [10.359, 6.774, 11.315], [3.834, 1.247, 10.469], [9.342, 4.69, 14.749], [8.783, 3.868, 13.473], [7.057, 4.287, 8.116], [2.17, 3.133, 12.403], [2.818, 5.676, 5.977], [5.484, 4.293, 8.461], [4.832, 0.467, 18.301], [4.62, 2.615, 6.204], [8.17, 0.663, 5.534], [8.886, 5.684, 7.0], [5.326, 7.993, 10.898], [0.771, 8.176, 11.264], [7.441, 0.165, 14.48], [1.88, 10.378, 6.449], [6.398, 6.622, 11.246], [2.448, 7.245, 14.255], [0.16, 4.839, 9.084], [4.791, 5.529, 7.666], [0.965, 4.005, 11.835], [4.18, 6.894, 10.371], [1.972, 9.331, 7.682], [1.638, 6.504, 6.728], [0.95, 5.738, 12.039], [1.446, 2.93, 18.136], [4.91, 5.597, 11.133], [9.27, 1.555, 6.399], [6.573, 7.714, 5.657], [7.909, 2.568, 13.882], [0.367, 1.914, 6.122], [4.869, 4.063, 5.471], [7.011, 6.924, 13.853], [4.868, 2.918, 7.805], [9.285, 6.987, 6.117], [3.149, 9.836, 8.674], [8.981, 7.107, 12.102], [9.59, 3.572, 8.444], [6.321, 9.27, 5.184], [7.578, 6.368, 12.489], [9.541, 9.507, 8.025], [1.356, 0.371, 10.428], [3.066, 2.214, 5.884], [0.998, 3.981, 10.176], [0.346, 6.641, 5.726], [4.935, 4.346, 19.768], [8.406, 4.17, 19.738], [3.072, 0.426, 20.233], [3.18, 0.661, 22.384], [10.195, 5.633, 20.24], [8.43, 9.752, 21.906], [4.96, 9.747, 19.841], [6.679, 7.347, 23.919], [8.422, 9.516, 19.684], [3.235, 3.115, 20.042], [3.143, 5.642, 20.288], [1.389, 7.865, 15.804], [10.18, 5.908, 22.395], [3.176, 4.534, 23.869], [8.433, 3.244, 23.492], [8.504, 2.96, 18.114], [4.931, 8.495, 23.49], [1.547, 0.313, 18.05], [1.431, 7.024, 22.103], [4.928, 1.779, 22.099], [4.93, 7.026, 22.101], [3.178, 9.785, 23.852], [1.531, 9.883, 15.497], [6.832, 6.8, 18.404], [8.493, 5.571, 18.192], [0.233, 1.549, 16.078], [6.72, 0.352, 20.265], [8.579, 8.035, 18.165], [10.178, 7.346, 23.918], [3.18, 5.908, 22.396], [4.63, 3.138, 17.89], [1.417, 4.16, 19.871], [0.138, 6.322, 16.47], [1.481, 5.478, 18.316], [6.679, 5.911, 22.393], [3.216, 1.735, 18.552], [10.184, 2.094, 23.912], [5.539, 4.613, 15.304], [8.43, 8.498, 23.49], [10.176, 3.121, 20.079], [8.435, 4.503, 21.913], [1.434, 1.778, 22.093], [1.425, 9.75, 21.905], [6.734, 5.65, 20.227], [6.682, 9.79, 23.862], [3.33, 7.297, 16.599], [4.935, 9.751, 21.906], [10.185, 4.536, 23.87], [1.389, 9.509, 19.742], [3.18, 2.091, 23.919], [10.229, 8.344, 20.04], [6.455, 8.441, 19.506], [4.925, 4.5, 21.913], [4.929, 3.244, 23.494], [3.32, 8.449, 19.653], [6.68, 4.537, 23.864], [3.075, 6.816, 18.506], [4.479, 3.121, 15.805], [10.193, 6.846, 18.606], [6.57, 3.16, 19.814], [8.428, 7.027, 22.101], [10.182, 0.659, 22.386], [6.68, 2.097, 23.915], [1.43, 8.494, 23.49], [6.68, 0.661, 22.387], [3.182, 7.344, 23.921], [10.179, 9.788, 23.861], [8.431, 1.778, 22.099], [4.914, 5.898, 18.402], [2.776, 4.182, 15.61], [1.433, 3.243, 23.491], [1.43, 4.499, 21.91], [10.056, 3.497, 12.49], [2.358, 9.794, 12.504], [10.218, 10.371, 12.516], [3.455, 1.383, 12.515], [3.003, 1.491, 16.343], [8.433, 0.27, 18.183], [6.367, 2.007, 16.096], [1.297, 8.121, 18.061], [7.798, 4.777, 12.49], [6.755, 1.689, 18.199], [10.093, 1.669, 18.463], [4.282, 5.599, 12.573], [2.804, 7.578, 12.319], [8.549, 6.702, 15.568], [10.254, 0.323, 20.181], [6.535, 7.047, 16.47], [4.846, 6.511, 15.04], [4.77, 8.623, 12.213], [9.573, 10.415, 14.552], [0.91, 4.227, 16.377]]}, "structure_after_r2SCAN": {"cell_angstrom": [10.5, 10.5, 29.0], "elements": "O O Si O O O O O O Si Si O Si Si Si O O O Si O O O Si O O O Si Si O O Si O O O Si O Si O O Si O O O O O Si O Si O Si Si O O Si Si Si O O O O O Si O O O O Si Si O O O O Hf Hf O Hf O O Hf O Hf O O Hf Hf O Hf O Hf O O O O O O Hf O O O O O Hf O Hf O O Hf Hf O O Hf O O O O O O O O O Hf O O O O Hf O O Hf Hf Hf O O Hf O Hf Hf O O O O O Hf O O O O Y O O O O O Tm Tm O Tm Y O O Y O Y Tm", "tags": "10000100011111010100010000011110100100011101110110011100100100010010101011121212111122212122221111112211112121212221212212112212111122222222112211111111111111111111", "positions_angstrom": [[5.196, 4.409, 10.062], [2.27, 1.735, 8.269], [4.449, 5.534, 6.071], [8.019, 7.15, 5.079], [8.524, 3.012, 6.303], [9.834, 5.982, 9.906], [5.318, 6.712, 5.33], [0.569, 9.319, 8.519], [6.514, 10.289, 7.569], [2.679, 0.722, 9.497], [0.9, 9.864, 11.608], [5.86, 8.828, 9.657], [1.601, 0.649, 16.218], [6.685, 1.561, 14.395], [6.81, 8.898, 8.386], [9.858, 8.332, 14.974], [5.598, 1.404, 5.706], [8.334, 9.017, 9.002], [6.651, 0.181, 5.971], [6.735, 7.722, 7.276], [9.37, 0.597, 7.722], [5.135, 1.86, 13.788], [8.494, 4.187, 7.416], [1.124, 5.967, 8.194], [9.398, 8.479, 6.77], [2.342, 7.92, 7.048], [1.857, 1.486, 6.681], [10.319, 6.76, 11.255], [3.804, 1.244, 10.48], [9.272, 4.665, 14.592], [8.717, 3.84, 13.324], [7.057, 4.287, 8.116], [2.108, 3.119, 12.39], [2.818, 5.676, 5.977], [5.484, 4.293, 8.461], [4.824, 0.395, 18.123], [4.62, 2.615, 6.204], [8.17, 0.663, 5.534], [8.886, 5.684, 7.0], [5.287, 7.991, 10.858], [0.717, 8.161, 11.175], [7.371, 0.121, 14.308], [1.88, 10.378, 6.449], [6.361, 6.626, 11.179], [2.371, 7.195, 14.138], [0.159, 4.828, 9.062], [4.791, 5.529, 7.666], [0.934, 3.999, 11.778], [4.157, 6.886, 10.302], [1.972, 9.331, 7.682], [1.638, 6.504, 6.728], [0.911, 5.731, 11.98], [1.454, 2.865, 17.966], [4.883, 5.599, 11.087], [9.27, 1.555, 6.399], [6.573, 7.714, 5.657], [7.858, 2.529, 13.705], [0.367, 1.914, 6.122], [4.869, 4.063, 5.471], [6.982, 6.907, 13.763], [4.868, 2.918, 7.805], [9.285, 6.987, 6.117], [3.149, 9.836, 8.674], [8.942, 7.098, 12.027], [9.59, 3.572, 8.444], [6.321, 9.27, 5.184], [7.544, 6.351, 12.407], [9.541, 9.507, 8.025], [1.32, 0.376, 10.387], [3.066, 2.214, 5.884], [1.038, 3.989, 10.124], [0.346, 6.641, 5.726], [4.93, 4.264, 19.596], [8.404, 4.099, 19.554], [3.064, 0.349, 20.049], [3.179, 0.562, 22.202], [10.188, 5.551, 20.058], [8.429, 9.654, 21.724], [4.951, 9.672, 19.665], [6.678, 7.249, 23.737], [8.416, 9.447, 19.501], [3.234, 3.027, 19.876], [3.13, 5.555, 20.105], [1.348, 7.827, 15.689], [10.178, 5.81, 22.214], [3.175, 4.436, 23.687], [8.432, 3.145, 23.31], [8.498, 2.898, 17.931], [4.93, 8.397, 23.308], [1.555, 0.252, 17.858], [1.43, 6.926, 21.921], [4.927, 1.681, 21.917], [4.929, 6.928, 21.919], [3.177, 9.686, 23.67], [1.509, 9.833, 15.324], [6.811, 6.733, 18.263], [8.477, 5.512, 18.001], [0.237, 1.508, 15.909], [6.72, 0.28, 20.069], [8.567, 7.964, 18.002], [10.177, 7.248, 23.736], [3.179, 5.809, 22.214], [4.634, 3.07, 17.736], [1.416, 4.085, 19.696], [0.115, 6.27, 16.307], [1.469, 5.414, 18.137], [6.678, 5.812, 22.211], [3.217, 1.661, 18.385], [10.183, 1.996, 23.73], [5.532, 4.606, 15.175], [8.429, 8.4, 23.309], [10.172, 3.046, 19.898], [8.434, 4.404, 21.731], [1.433, 1.68, 21.912], [1.424, 9.652, 21.723], [6.73, 5.57, 20.051], [6.681, 9.692, 23.68], [3.309, 7.259, 16.449], [4.934, 9.653, 21.724], [10.184, 4.438, 23.688], [1.383, 9.434, 19.57], [3.179, 1.992, 23.737], [10.228, 8.262, 19.874], [6.446, 8.374, 19.34], [4.924, 4.402, 21.731], [4.928, 3.145, 23.312], [3.319, 8.375, 19.468], [6.679, 4.439, 23.682], [3.068, 6.739, 18.342], [4.481, 3.112, 15.668], [10.18, 6.777, 18.447], [6.57, 3.09, 19.647], [8.427, 6.929, 21.92], [10.181, 0.561, 22.204], [6.679, 1.998, 23.733], [1.429, 8.396, 23.308], [6.679, 0.563, 22.205], [3.181, 7.246, 23.74], [10.178, 9.69, 23.679], [8.43, 1.68, 21.917], [4.9, 5.827, 18.237], [2.766, 4.141, 15.476], [1.432, 3.144, 23.31], [1.429, 4.4, 21.729], [9.991, 3.495, 12.335], [2.296, 9.752, 12.432], [10.15, 10.337, 12.434], [3.378, 1.344, 12.522], [3.009, 1.435, 16.139], [8.433, 0.191, 17.988], [6.357, 1.977, 15.932], [1.28, 8.063, 17.897], [7.732, 4.76, 12.349], [6.743, 1.615, 18.045], [10.094, 1.599, 18.283], [4.237, 5.604, 12.513], [2.736, 7.549, 12.224], [8.518, 6.659, 15.487], [10.252, 0.242, 19.99], [6.496, 7.037, 16.347], [4.839, 6.517, 14.927], [4.714, 8.61, 12.165], [9.502, 10.374, 14.474], [0.893, 4.168, 16.22]]}, "notes_on_the_results": {"known_limit": "Where our DFT code holds a lanthanide's 4f shell in the core, it uses pslibrary's PAW files with an added f projector. That projector was set by agreement with VASP, so a repeat in VASP isn't wholly independent. "}, "run_times": ["melt and quench of 2 cells with the learned potential PET-MAD, 64 runs (164 atoms): 2,358 to 5,002 s each on 4 vCPUs (AMD EPYC, Intel Xeon).", "r²SCAN relaxation in our DFT code, 128 runs (164 atoms): 153 to 1,364 s each on 16 vCPUs (AMD EPYC, Intel Xeon).", "HSE06 single point in our DFT code, 4 runs (164 atoms): 832 to 1,126 s each on 16 vCPUs (AMD EPYC, Intel Xeon)."]}